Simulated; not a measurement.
{"material": "amorphous Fe₈₇B₁₃", "nominal_atomic_percent": {"B": 13.0, "Fe": 87.0}, "how_its_cells_were_made": "The learned potential PET-OMat-S 1.0 cooled 4 melts of about 100 atoms (starting temperature 2300 to 2500 K) at 64 to 69 K/ps, with its pressure corrected to DFT's, to 45% of their starting temperature, and then to 300 K in a few ps. VASP, in r²SCAN at one k-point, with collinear spin from a ferromagnetic start, then relaxed each glass's atoms and volume at 0 K. So fast a quench leaves more disorder than a real glass has, and the composition may really crystallise or unmix.", "cell": "Number 1 of 4. One cell's values scatter about the glass's.", "atoms_in_the_cell": {"B": 14, "Fe": 90}, "structure": {"method": "A learned potential's quench, relaxed in r²SCAN by VASP.", "cubic_cell_side_angstrom": 10.487, "positions_angstrom": {"B": [[3.28, 9.22, 6.39], [6.75, 1.93, 5.07], [7.16, 2.86, 0.09], [9.73, 4.93, 0.64], [2.96, 6.86, 1.54], [8.27, 8.81, 4.82], [4.91, 0.32, 8.41], [0.68, 4.72, 4.54], [6.09, 4.56, 7.95], [7.59, 5.32, 3.43], [2.85, 1.55, 5.19], [3.07, 10.21, 2.84], [0.69, 8.69, 4.36], [7.08, 5.64, 8.85]], "Fe": [[7.62, 9.76, 3.02], [5.35, 9.02, 7.22], [6.48, 6.52, 6.95], [4.64, 2.74, 8.17], [10.4, 2.72, 4.23], [9.15, 0.41, 7.45], [5.79, 4.28, 10.01], [5.22, 7.22, 0.73], [0.32, 0.71, 9.77], [3.6, 2.56, 0.01], [10.19, 1.8, 1.96], [1.82, 2.23, 8.64], [2.28, 3.21, 1.88], [0.19, 4.34, 2.49], [8.29, 6.76, 5.15], [7.49, 0.04, 5.52], [4.3, 4.24, 3.45], [3.92, 5.05, 0.97], [4.19, 7.28, 6.0], [2.43, 6.03, 7.54], [2.65, 8.09, 3.61], [4.75, 6.47, 8.72], [0.32, 3.13, 0.05], [6.15, 8.36, 4.88], [0.39, 6.69, 4.1], [10.1, 6.77, 10.24], [9.99, 8.59, 6.16], [9.45, 8.33, 3.27], [9.48, 10.19, 1.24], [0.87, 7.42, 1.73], [2.49, 5.64, 5.21], [1.0, 9.65, 2.53], [5.82, 1.4, 9.94], [6.99, 7.37, 2.74], [3.13, 8.88, 1.16], [4.52, 0.47, 1.23], [4.46, 4.89, 6.66], [0.41, 3.82, 6.42], [8.29, 3.69, 1.7], [7.28, 2.66, 8.32], [5.94, 0.82, 3.48], [7.03, 10.3, 8.59], [3.07, 0.32, 9.45], [8.58, 4.16, 9.62], [7.34, 1.36, 1.55], [1.56, 1.25, 3.48], [3.07, 8.48, 8.26], [8.32, 1.71, 3.66], [9.88, 0.03, 4.42], [6.91, 7.83, 9.26], [1.15, 10.03, 7.69], [6.85, 9.7, 0.6], [3.38, 0.72, 7.04], [2.22, 3.37, 4.37], [8.82, 6.75, 8.15], [2.26, 5.5, 2.91], [8.55, 1.37, 10.02], [1.14, 9.02, 10.27], [4.47, 6.71, 3.1], [4.38, 10.23, 4.94], [7.76, 8.63, 6.95], [0.69, 7.62, 8.23], [3.81, 1.77, 3.1], [2.74, 3.25, 6.68], [8.65, 2.32, 6.02], [9.09, 6.1, 2.36], [8.55, 8.11, 0.87], [1.79, 7.87, 6.01], [1.4, 5.25, 0.61], [4.68, 2.54, 5.33], [8.55, 4.61, 7.16], [6.13, 5.21, 2.01], [2.02, 0.85, 1.09], [3.03, 4.41, 9.15], [9.01, 4.55, 4.65], [5.03, 9.09, 2.75], [4.86, 9.2, 9.77], [0.84, 1.46, 6.14], [9.86, 2.58, 8.22], [0.44, 4.95, 8.68], [5.44, 2.9, 1.54], [5.99, 1.19, 6.87], [7.66, 5.98, 0.32], [2.54, 6.93, 9.94], [6.61, 3.38, 3.64], [5.99, 5.67, 4.68], [0.0, 6.1, 6.36], [9.28, 9.17, 9.15], [1.96, 10.09, 5.03], [6.55, 3.73, 6.14]]}}, "density": {"method": "The volume that VASP's r²SCAN gave after the learned potential's quench.", "known_error": "Against 31 measured amorphous metals it was 3% high on average, and its root-mean-square error in a change was 9%.", "g_per_cm3": 7.45}}